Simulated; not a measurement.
{"formula": "KAg2ZrF8", "space_group": "P-1", "property": "effective masses", "method": {"name": "r²SCAN without spin–orbit coupling or phonons, as the bare bands' conductivity masses, averaged over each edge's carriers at 300 K", "program": "The DFT code and BoltzTraP2 26.3.1"}, "notes": ["A carrier's mass is the harmonic mean over directions.", "The distance to the next band is the least at one k-point, among the states within 0.1 eV of the edge.", "The moments are held in their order, which a real crystal may have lost at 300 K. Another order, even of nearly the same energy, can halve or double a heavy mass.", "Values are capped at 50 mₑ. A heavier mass is only rough, and the interpolation's noise can make it far too light.", "The remaining notes are on the crystal's structure and ground state.", "r²SCAN can choose the wrong magnetic order, or give one to a crystal that really has none."], "caution": "Some of these results are doubtful; see the notes after them.", "values": {"electron_mass_mₑ": 26, "electron_masses_by_direction_mₑ": {"at 15° from [101]": 12, "at 15° from the normal to the ac plane": 40, "at 27° from [10−1]": "over 50"}, "electron_density_of_states_mass_mₑ": 17, "effective_density_of_conduction_states_at_300_K_per_cm3": 1.8e+21, "distance_to_the_next_conduction_band_of_its_spin_eV": 3.18, "hole_mass_mₑ": 28, "hole_masses_by_direction_mₑ": {"at 2° from [1−11]": 14, "at 26° from [011]": 36, "at 25° from a": "over 50"}, "hole_density_of_states_mass_mₑ": 12, "effective_density_of_valence_states_at_300_K_per_cm3": 1e+21, "distance_to_the_next_valence_band_of_its_spin_eV": 0.23}, "structure": {"cell": {"a": 4.72, "b": 5.391, "c": 7.572, "alpha": 94.86, "beta": 91.88, "gamma": 93.38}, "sites": [["K", "1a", 0, 0, 0], ["Ag", "2i", 0.4616, 0.4916, 0.7639], ["Zr", "1b", 0, 0, 0.5], ["F", "2i", 0.1201, 0.7711, 0.2966], ["F", "2i", 0.152, 0.7923, 0.6858], ["F", "2i", 0.3564, 0.2354, 0.5089], ["F", "2i", 0.4832, 0.2646, -0.0048]], "relaxed_in": "r²SCAN", "starting_structure": "a calculated one from the Alexandria database"}, "ground_state": {"method": "r²SCAN", "program": "dft", "energy_above_hull_meV_per_atom": 83, "magnetic_order": "antiferromagnetic", "kind_of_order_is_decided_in_this_method": false}, "notes_on_the_results": {"notes": ["Electrons: 11.5 mₑ at 15° from [101], 39.5 at 15° from the normal to the ac plane and 440 at 27° from [10−1], with a harmonic mean of 26.1. Their density-of-states mass, with all bands and valleys, is 17.0 mₑ. At the edge's own wavevector, the next band of its spin lies 4.02 eV higher. Among the states within 0.1 eV of the edge, that vertical distance falls to about 3.18 eV.", "Holes: 14.5 mₑ at 2° from [1−11], 36.3 at 26° from [011] and 81 at 25° from a, with a harmonic mean of 27.5. Their density-of-states mass, with all bands and valleys, is 12.0 mₑ. At the edge's own wavevector, the next band of its spin lies 0.37 eV lower. Among the states within 0.1 eV of the edge, that vertical distance falls to about 0.23 eV.", "The gap of these bands, 0.54 eV, is well under HSE06's, 1.22, so their edges may be other states than the real ones, or have other shapes.", "The magnetic cell is twice as large as the crystal's primitive cell. That folds the bands, so the next band can be the same one, brought from another wavevector.", "The remaining notes are on the crystal's structure and ground state.", "The magnetic order is undecided, since the lowest states are too close to rank with confidence.", "The gap depends on the order: in r²SCAN and on the same k-points, another state, with a net moment of 1.0 μB per formula unit, has a gap that is 0.21 eV narrower.", "Where a spin is spread over several atoms, as here, the gap in r²SCAN was typically about half of HSE06's in our tests."], "on_the_method": {"known_error": "We have no test on magnets or on bands as narrow as its electrons' and holes', whose masses depend strongly on the functional, and whose real carriers often hop as small polarons."}}, "run_times": {"this_property": ["r²SCAN single point with band energies, 4 runs (24 atoms, 108 k-points, spin-polarised): from 64 s (bands at 74 k-points) to 2.6 min (bands at 320 k-points) on 16 vCPUs (Intel Xeon), summing to 7.7 min.", "BoltzTraP2, band interpolation and Boltzmann transport (24 atoms, 6 bands, 289 irreducible k-points): 3 s on 4 vCPUs (AMD EPYC).", "Together these used 2.1 vCPU-hours."]}}